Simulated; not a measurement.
{"formula": "NiPd2Zn5", "space_group": "I4/mmm", "property": "plasma frequency and Fermi velocity", "method": {"name": "r²SCAN", "program": "The DFT code and BoltzTraP2 26.3.1", "known_error": "In our tests on 28 metals, its plasma frequencies missed the measured ones by 13% in the median and were mostly too high, most of all in the magnets Fe and FeSn, at 1.7 and 2.6 times the measured."}, "notes": ["BoltzTraP2 interpolated the bands from 1183 irreducible k-points. The sums over the Fermi surface are at 300 K, without spin–orbit coupling. The plasma frequency is Drude's, unscreened. All electrons are taken to have one mean free path λ, which isn't calculated. Correlations that make electrons heavier are left out."], "caution": "The crystal's structure or ground state is in some doubt; see the notes after the results.", "structure": {"cell": {"a": 4.276, "c": 11.651}, "sites": [["Ni", "2a", 0, 0, 0], ["Pd", "4e", 0, 0, 0.2495], ["Zn", "2b", 0, 0, 0.5], ["Zn", "8g", 0, 0.5, 0.12]], "relaxed_in": "r²SCAN", "starting_structure": "a calculated one from the Alexandria database"}, "values": {"plasma_frequency_eV": 7.01, "rms_fermi_velocity_1e5_m_per_s": 8.34, "resistivity_times_mean_free_path_1e-16_ohm_m2": 8.59, "lowest_plasma_frequency_eV": 6.51, "highest_plasma_frequency_eV": 7.25, "resistivity_times_mean_free_path_along_best_axis_1e-16_ohm_m2": 8.1, "resistivity_times_mean_free_path_along_worst_axis_1e-16_ohm_m2": 9.78}, "ground_state": {"method": "r²SCAN", "program": "dft", "energy_above_hull_meV_per_atom": 62, "magnetic_order": "none"}, "notes_on_the_results": {"notes": ["The plasma frequency is 7.25 eV in the ab plane and 6.51 along c, with a root mean square of 7.01. On their own k-mesh, these sums have 0.36 states per eV and atom at the Fermi level.", "The resistivity times λ is 8.10 × 10⁻¹⁶ Ω m² in the ab plane and 9.78 along c, with a harmonic mean of 8.59.", "The remaining notes are on the crystal's structure and ground state.", "The crystal's relaxation moved far from the starting structure."]}, "run_times": {"this_property": ["r²SCAN single point with band energies, 2 runs (8 atoms, 400 k-points): 22 s (bands at 87 k-points) and 31 s (bands at 180 k-points) on 4 vCPUs (Intel Xeon).", "r²SCAN single point with band energies, 5 runs (8 atoms, 400 k-points): from 10 s (bands at 444 k-points) to 24 s (bands at 1,183 k-points) on 16 vCPUs (Intel Xeon), summing to 92 s.", "BoltzTraP2, band interpolation and Boltzmann transport, 4 runs (8 atoms, 6 bands): from 10 s (87 irreducible k-points) to 17 s (1,183 irreducible k-points) on 4 vCPUs (AMD EPYC), summing to 47 s.", "Together these used 31 vCPU-minutes."]}}